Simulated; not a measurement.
{"formula": "Ti(H2PO4)(PO4)", "space_group": "P2_1/c", "property": "phonon spectrum", "method": {"name": "harmonic phonons by finite displacements in r²SCAN+rVV10", "program": "The DFT code for the forces and phonopy 4.13 for the dynamical matrices, with our own scripts for the force constants, their interpolation and the sums", "known_error": "In our tests of r²SCAN on insulators without moments, the highest optical frequency at Γ, without any longitudinal shift, was typically 1.3% from the measured one (91 crystals) and the entropy at 298 K 1.2% (62), with nine in ten within about 6 and 4%, but one soft polar mode was 30% too low. Those tests had phonopy's usual interpolation, and not this one, which hasn't been tested against measurement. It's least sure for the softest sound waves, which it can make too stiff or too soft, and so for the displacements, above all in layers, chains or molecules."}, "notes": ["The force constants are from frozen waves at 8 distinct wavevectors, on a superlattice that is at least 10 Å across.", "The LO–TO splitting is from Born charges and ε∞ found by perturbation theory with r²SCAN.", "The optical frequencies at Γ are without the shift of the longitudinal modes.", "The sums over the modes are given whether or not the crystal survives to each temperature, and leave out anharmonicity and thermal expansion.", "An instability between the calculated wavevectors could be missed, as could a weak one to a uniform strain.", "The Debye temperature is that of a Debye spectrum with the same mean frequency, and can lie far from the usual one, which rests on the sound waves.", "Wavevectors q are in the reciprocal axes of the conventional cell.", "The remaining notes are on the crystal's structure and ground state.", "In a wide-gap oxide of Ti, V, Nb, Ta, Mo or W, the gap in r²SCAN+rVV10 is typically 0 to 15% below the measured edge of absorption, by our tests."], "caution": "Some of these results are doubtful; see the notes after them.", "values": {"has_imaginary_modes": false, "highest_frequency_cm-1": 3609, "optical_frequencies_at_gamma_cm-1": [38, 40, 46, 54, 72, 76, 82, 83, 87, 91, 101, 105, 108, 115, 122, 131, 134, 139, 140, 142, 147, 149, 152, 157, 161, 169, 171, 198, 199, 209, 209, 214, 222, 223, 233, 235, 240, 256, 260, 265, 270, 277, 281, 282, 294, 294, 294, 295, 295, 317, 320, 339, 345, 346, 352, 354, 358, 374, 378, 383, 383, 383, 384, 399, 406, 413, 415, 418, 420, 424, 425, 432, 452, 463, 466, 482, 489, 500, 503, 504, 519, 525, 529, 535, 538, 542, 546, 550, 558, 560, 572, 586, 586, 600, 602, 610, 612, 632, 640, 641, 641, 685, 687, 687, 695, 893, 893, 905, 909, 935, 935, 961, 980, 981, 984, 984, 984, 997, 997, 1006, 1007, 1008, 1019, 1029, 1037, 1037, 1045, 1066, 1069, 1078, 1088, 1091, 1097, 1103, 1107, 1111, 1150, 1150, 1169, 1169, 1187, 1191, 1192, 1230, 1240, 3426, 3426, 3438, 3438, 3582, 3582, 3595, 3608], "highest_longitudinal_frequency_at_gamma_cm-1": 3609, "frequencies_at_zone_boundary_cm-1": {"q = (0, 0, 1/2)": [22, 22, 33, 33, 42, 42, 51, 51, 78, 78, 88, 88, 98, 98, 105, 105, 120, 120, 134, 134, 136, 136, 145, 145, 153, 153, 161, 161, 167, 167, 199, 199, 209, 209, 218, 218, 228, 228, 240, 240, 258, 258, 266, 266, 280, 280, 288, 288, 294, 294, 295, 295, 318, 318, 340, 340, 351, 351, 356, 356, 376, 376, 382, 382, 391, 391, 406, 406, 416, 416, 424, 424, 427, 427, 451, 451, 465, 465, 487, 487, 504, 504, 510, 510, 531, 531, 541, 541, 548, 548, 552, 552, 569, 569, 586, 586, 603, 603, 611, 611, 640, 640, 641, 641, 686, 686, 695, 695, 893, 893, 909, 909, 935, 935, 980, 980, 982, 982, 986, 986, 997, 997, 1006, 1006, 1015, 1015, 1033, 1033, 1043, 1043, 1069, 1069, 1089, 1089, 1100, 1100, 1107, 1107, 1150, 1150, 1169, 1169, 1186, 1186, 1191, 1191, 1240, 1240, 3426, 3426, 3439, 3439, 3582, 3582, 3608, 3608], "q = (1/2, 0, 0)": [26, 47, 59, 67, 77, 85, 88, 89, 92, 94, 100, 105, 106, 110, 118, 122, 138, 139, 140, 151, 160, 161, 173, 174, 175, 182, 183, 183, 192, 194, 209, 214, 217, 222, 230, 238, 245, 246, 254, 258, 268, 270, 271, 272, 280, 281, 286, 287, 287, 287, 294, 295, 316, 321, 325, 328, 348, 350, 350, 360, 362, 363, 371, 381, 383, 385, 390, 390, 399, 406, 409, 413, 421, 430, 430, 437, 482, 487, 490, 490, 498, 500, 504, 511, 520, 523, 532, 539, 547, 548, 550, 555, 571, 578, 580, 582, 604, 609, 610, 614, 632, 642, 642, 646, 678, 679, 681, 686, 893, 894, 897, 897, 938, 938, 953, 954, 992, 993, 998, 1000, 1008, 1010, 1010, 1012, 1026, 1028, 1036, 1040, 1071, 1072, 1075, 1076, 1076, 1077, 1079, 1081, 1088, 1089, 1116, 1118, 1122, 1126, 1156, 1157, 1279, 1281, 1281, 1285, 3433, 3434, 3461, 3462, 3580, 3581, 3594, 3594], "q = (1/2, 0, 1/2)": [35, 35, 65, 65, 83, 83, 89, 89, 91, 91, 102, 102, 108, 108, 119, 119, 138, 138, 146, 146, 165, 165, 169, 169, 181, 181, 185, 185, 189, 189, 212, 212, 219, 219, 232, 232, 247, 247, 257, 257, 269, 269, 272, 272, 280, 280, 286, 286, 287, 287, 295, 295, 319, 319, 326, 326, 348, 348, 356, 356, 362, 362, 377, 377, 386, 386, 387, 387, 405, 405, 410, 410, 424, 424, 433, 433, 485, 485, 490, 490, 499, 499, 507, 507, 521, 521, 536, 536, 547, 547, 554, 554, 573, 573, 582, 582, 607, 607, 612, 612, 636, 636, 644, 644, 679, 679, 683, 683, 894, 894, 897, 897, 938, 938, 954, 954, 992, 992, 999, 999, 1009, 1009, 1011, 1011, 1026, 1026, 1038, 1038, 1071, 1071, 1075, 1075, 1077, 1077, 1080, 1080, 1088, 1088, 1117, 1117, 1123, 1123, 1157, 1157, 1280, 1280, 1283, 1283, 3433, 3433, 3461, 3461, 3580, 3580, 3594, 3594], "q = (0, 1/2, 1/2)": [59, 59, 68, 68, 87, 87, 90, 90, 93, 93, 100, 100, 108, 108, 110, 110, 140, 140, 142, 142, 154, 154, 157, 157, 162, 162, 164, 164, 174, 174, 178, 178, 218, 218, 225, 225, 238, 238, 242, 242, 257, 257, 273, 273, 292, 292, 292, 292, 296, 296, 300, 300, 353, 353, 355, 355, 373, 373, 373, 373, 383, 383, 384, 384, 390, 390, 402, 402, 421, 421, 421, 421, 431, 431, 431, 431, 465, 465, 486, 486, 501, 501, 519, 519, 530, 530, 535, 535, 535, 535, 551, 551, 551, 551, 565, 565, 605, 605, 607, 607, 648, 648, 650, 650, 686, 686, 694, 694, 900, 900, 905, 905, 933, 933, 972, 972, 983, 983, 983, 983, 1001, 1001, 1011, 1011, 1032, 1032, 1045, 1045, 1067, 1067, 1083, 1083, 1087, 1087, 1090, 1090, 1112, 1112, 1149, 1149, 1154, 1154, 1181, 1181, 1217, 1217, 1223, 1223, 3426, 3426, 3442, 3442, 3581, 3581, 3597, 3597], "q = (0, 1/2, 0)": [61, 61, 67, 67, 81, 81, 91, 91, 96, 96, 102, 102, 107, 107, 110, 110, 141, 141, 143, 143, 151, 151, 157, 157, 161, 161, 166, 166, 173, 173, 179, 179, 218, 218, 225, 225, 236, 236, 243, 243, 259, 259, 272, 272, 290, 290, 294, 294, 297, 297, 299, 299, 349, 349, 359, 359, 371, 371, 375, 375, 379, 379, 387, 387, 389, 389, 404, 404, 418, 418, 423, 423, 430, 430, 433, 433, 465, 465, 486, 486, 501, 501, 520, 520, 526, 526, 535, 535, 541, 541, 546, 546, 554, 554, 565, 565, 605, 605, 607, 607, 646, 646, 652, 652, 686, 686, 694, 694, 900, 900, 906, 906, 933, 933, 972, 972, 983, 983, 983, 983, 1001, 1001, 1011, 1011, 1032, 1032, 1045, 1045, 1067, 1067, 1084, 1084, 1087, 1087, 1090, 1090, 1111, 1111, 1149, 1149, 1154, 1154, 1181, 1181, 1217, 1217, 1223, 1223, 3426, 3426, 3443, 3443, 3581, 3581, 3597, 3597], "q = (1/2, 1/2, 0)": [72, 72, 79, 79, 99, 99, 110, 110, 122, 122, 137, 137, 140, 140, 149, 149, 153, 153, 159, 159, 168, 168, 178, 178, 184, 184, 187, 187, 190, 190, 209, 209, 228, 228, 231, 231, 241, 241, 246, 246, 265, 265, 266, 266, 283, 283, 285, 285, 295, 295, 296, 296, 336, 336, 346, 346, 359, 359, 359, 359, 373, 373, 374, 374, 386, 386, 394, 394, 419, 419, 422, 422, 435, 435, 448, 448, 484, 484, 489, 489, 507, 507, 516, 516, 520, 520, 525, 525, 531, 531, 538, 538, 543, 543, 578, 578, 610, 610, 619, 619, 644, 644, 646, 646, 682, 682, 688, 688, 895, 895, 900, 900, 940, 940, 958, 958, 994, 994, 996, 996, 1008, 1008, 1010, 1010, 1031, 1031, 1039, 1039, 1073, 1073, 1078, 1078, 1081, 1081, 1086, 1086, 1090, 1090, 1117, 1117, 1122, 1122, 1161, 1161, 1277, 1277, 1282, 1282, 3433, 3433, 3461, 3461, 3581, 3581, 3591, 3591], "q = (1/2, 1/2, 1/2)": [73, 73, 77, 77, 101, 101, 106, 106, 126, 126, 139, 139, 140, 140, 147, 147, 152, 152, 157, 157, 171, 171, 175, 175, 184, 184, 187, 187, 198, 198, 203, 203, 229, 229, 230, 230, 242, 242, 246, 246, 265, 265, 265, 265, 282, 282, 285, 285, 295, 295, 296, 296, 335, 335, 346, 346, 358, 358, 359, 359, 373, 373, 374, 374, 386, 386, 395, 395, 420, 420, 421, 421, 438, 438, 443, 443, 485, 485, 489, 489, 507, 507, 515, 515, 521, 521, 525, 525, 534, 534, 534, 534, 544, 544, 578, 578, 613, 613, 615, 615, 644, 644, 645, 645, 683, 683, 688, 688, 895, 895, 900, 900, 940, 940, 958, 958, 995, 995, 996, 996, 1008, 1008, 1010, 1010, 1031, 1031, 1039, 1039, 1074, 1074, 1076, 1076, 1084, 1084, 1085, 1085, 1090, 1090, 1117, 1117, 1122, 1122, 1161, 1161, 1278, 1278, 1282, 1282, 3433, 3433, 3461, 3461, 3581, 3581, 3591, 3591]}, "dispersion_cm-1": {"(ζ, 0, 0)": {"ζ = 0": [0, 0, 0, 38, 40, 46, 54, 72, 76, 82, 83, 87, 91, 101, 105, 108, 115, "…", 3451, 3582, 3582, 3596, 3608], "ζ = 1/4*": [34, 38, 53, 53, 65, 68, 76, 83, 90, 91, 95, 96, 104, 111, 121, "…", 3457, 3581, 3581, 3594, 3598], "ζ = 1/2": [26, 47, 59, 67, 77, 85, 88, 89, 92, 94, 100, 105, 106, 110, 118, "…", 3462, 3580, 3581, 3594, 3594]}, "(0, ζ, 0)": {"ζ = 0": [0, 0, 0, 38, 40, 46, 54, 72, 76, 82, 83, 88, 91, 101, 105, 108, 115, "…", 3442, 3582, 3582, 3595, 3609], "ζ = 1/4*": [38, 42, 57, 65, 66, 70, 80, 81, 89, 92, 92, 100, 101, 110, 116, "…", 3443, 3581, 3582, 3596, 3602], "ζ = 1/2": [61, 61, 67, 67, 81, 81, 91, 91, 96, 96, 102, 102, 107, 107, 110, 110, 141, 141, 143, 143, 151, 151, 157, 157, 161, 161, 166, 166, 173, 173, "…", 1223, 1223, 3426, 3426, 3443, 3443, 3581, 3581, 3597, 3597]}, "(0, 0, ζ)": {"ζ = 0": [0, 0, 0, 38, 40, 47, 54, 72, 76, 82, 83, 87, 91, 101, 105, 108, 115, "…", 3439, 3582, 3582, 3608, 3608], "ζ = 1/4*": [12, 17, 20, 36, 40, 47, 48, 66, 74, 81, 87, 90, 90, 102, 103, "…", 3439, 3582, 3582, 3608, 3608], "ζ = 1/2": [22, 22, 33, 33, 42, 42, 51, 51, 78, 78, 88, 88, 98, 98, 105, 105, 120, 120, 134, 134, 136, 136, 145, 145, 153, 153, 161, 161, 167, 167, "…", 1240, 1240, 3426, 3426, 3439, 3439, 3582, 3582, 3608, 3608]}}, "density_of_states": {"bin_width_cm-1": 200, "percent_of_modes": [20, 23, 19, 8, 8, 15, 3, 0, 0, 0, 0, 0, 0, 0, 0, 0, 0, 5, 0]}, "mean_frequency_cm-1": 688, "mean_frequency_by_element_cm-1": {"Ti": 333, "H": 1628, "P": 640, "O": 509}, "debye_temperature_of_the_mean_frequency_K": 1320, "widest_gap_cm-1": 2138, "branch_groups": [{"branches": 96, "range_cm-1": [0, 588], "kinetic_energy_percent": {"O": 70, "P": 12, "Ti": 11}}, {"branches": 4, "range_cm-1": [599, 619], "kinetic_energy_percent": {"O": 55, "P": 32, "Ti": 11}}, {"branches": 4, "range_cm-1": [632, 654], "kinetic_energy_percent": {"O": 56, "P": 23, "H": 12}}, {"branches": 4, "range_cm-1": [676, 695], "kinetic_energy_percent": {"H": 67, "O": 24}}, {"branches": 4, "range_cm-1": [893, 911], "kinetic_energy_percent": {"O": 78, "P": 18}}, {"branches": 2, "range_cm-1": [933, 940], "kinetic_energy_percent": {"O": 57, "P": 38}}, {"branches": 34, "range_cm-1": [953, 1288], "kinetic_energy_percent": {"O": 55, "P": 24, "H": 20}}, {"branches": 4, "range_cm-1": [3426, 3462], "kinetic_energy_percent": {"H": 94}}, {"branches": 2, "range_cm-1": [3580, 3582], "kinetic_energy_percent": {"H": 94}}, {"branches": 2, "range_cm-1": [3591, 3609], "kinetic_energy_percent": {"H": 94}}], "zero_point_energy_meV_per_atom": 127.9, "vibrational_free_energy_meV_per_atom": {"50 K": 128, "100 K": 127, "200 K": 120, "298 K": 108, "600 K": 43, "1000 K": -90}, "vibrational_entropy_J_per_K_mol_atoms": {"50 K": 1.0, "100 K": 3.5, "200 K": 9.1, "298 K": 14.2, "600 K": 26.4, "1000 K": 37.3}, "isochoric_heat_capacity_J_per_K_mol_atoms": {"50 K": 2.1, "100 K": 5.5, "200 K": 10.9, "298 K": 14.5, "600 K": 20.0, "1000 K": 22.3}, "isochoric_specific_heat_at_298_K_J_per_g_K": 0.787, "mean_on_site_force_constant_N_per_m": {"Ti": 403, "H": 258, "P": 1013, "O": 400}, "rms_displacement_along_one_axis_at_298_K_Å": {"Ti": 0.073, "H": 0.197, "P": 0.081, "O": 0.116}, "rms_displacement_along_one_axis_at_0_K_Å": {"Ti": 0.039, "H": 0.148, "P": 0.042, "O": 0.063}, "rms_displacement_by_axis_at_298_K_Å": {"Ti": {"a": 0.069, "b": 0.069, "c": 0.08}, "H": {"a": 0.18, "b": 0.227, "c": 0.182}, "P": {"a": 0.071, "b": 0.091, "c": 0.079}, "O": {"a": 0.107, "b": 0.129, "c": 0.11}}}, "structure": {"cell": {"a": 5.148, "b": 6.302, "c": 18.375, "beta": 89.25}, "sites": [["Ti", "4e", 0.2386, 0.2245, 0.1679], ["H", "4e", 0.1649, 0.6928, 0.0571], ["H", "4e", 0.379, 0.1458, 0.4417], ["P", "4e", 0.2362, 0.6782, 0.9394], ["P", "4e", 0.2761, 0.7728, 0.7147], ["O", "4e", 0.0292, 0.2637, 0.5772], ["O", "4e", 0.0713, 0.7718, 0.7758], ["O", "4e", 0.2196, 0.0698, 0.4289], ["O", "4e", 0.2416, 0.5784, 0.6658], ["O", "4e", 0.2457, 0.5337, 0.1655], ["O", "4e", 0.304, 0.7216, 0.0218], ["O", "4e", 0.4527, 0.2714, 0.7519], ["O", "4e", 0.4582, 0.7256, 0.3973]], "relaxed_in": "r²SCAN+rVV10", "starting_structure": "a calculated one from the Materials Project"}, "ground_state": {"method": "r²SCAN+rVV10", "program": "dft", "energy_above_hull_meV_per_atom": 9, "magnetic_order": "none"}, "notes_on_the_results": {"notes": ["For the interpolation, each force constant, apart from the dipoles' part, which is summed by Ewald's method, is shared among its pair's periodic images, with weights that fall as the seventh power of their distance, and the shares are then adjusted to meet Born and Huang's conditions of rotational invariance and zero stress. That leaves the modes at the superlattice's own wavevectors as they were calculated.", "The zone's boundary is listed only where a wave doubles the cell. The softest mode there has 53% of its kinetic energy on O, 25% on P and 22% on Ti, and moves the atoms mostly along b.", "The displacements are rough, since they rest on long waves that slide layers, chains or molecules past one another.", "The dispersion's lines are in the reciprocal axes of the conventional cell, and run from Γ up to the wave that doubles the primitive cell. A point with * is interpolated, which is least sure for the lowest branches, and can make a real mode imaginary, or an imaginary one real. At ζ = 0 the longitudinal modes have their shift for that direction. Only the lowest and the highest modes are listed, and … stands for the rest."]}, "run_times": {"this_property": ["r²SCAN+rVV10 single point, 352 runs: from 26 s (52 atoms, 64 k-points) to 3.6 min (104 atoms, 32 k-points) on 16 vCPUs, summing to 8.7 h.", "r²SCAN DFPT permittivity and Born charges with their ground state (52 atoms, 16 k-points, further k-points of its own for the field's response): 47 s on 16 vCPUs (AMD EPYC).", "phonopy, phonon spectrum and thermal properties from given force constants (52 atoms): 54 s on 4 vCPUs (Intel Xeon).", "phonopy, phonon spectrum and thermal properties from given force constants (52 atoms): 4.6 min on 1 vCPU (Intel Xeon).", "phonopy, phonon density of states from given force constants (52 atoms): 60 s on 1 vCPU (Intel Xeon).", "phonopy, phonon dispersion from given force constants (52 atoms): 6 s on 1 vCPU (Intel Xeon).", "Together these used 140 vCPU-hours."]}}